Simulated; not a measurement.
{"formula": "C2H10N12O", "space_group": "P-1", "property": "effective masses", "method": {"name": "r²SCAN+rVV10 without spin–orbit coupling or phonons, as the bare bands' conductivity masses, averaged over each edge's carriers at 300 K", "program": "The DFT code and BoltzTraP2 26.3.1"}, "notes": ["A carrier's mass is the harmonic mean over directions.", "The distance to the next band is the least at one k-point, among the states within 0.1 eV of the edge.", "Values are capped at 50 mₑ. A heavier mass is only rough, and the interpolation's noise can make it far too light.", "Coordinates of k are in the reciprocal axes of the conventional cell.", "The remaining notes are on the crystal's structure and ground state.", "In a crystal of molecules, the gap in r²SCAN+rVV10 was typically 35 to 45% narrower than by G₀W₀ in our tests."], "values": {"electron_mass_mₑ": 7.0, "electron_masses_by_direction_mₑ": {"along a": 2.5, "at 7° from [11−1]": 40, "at 22° from b": "over 50"}, "electron_density_of_states_mass_mₑ": 9.6, "effective_density_of_conduction_states_at_300_K_per_cm3": 7.4e+20, "conduction_bottom_at": "Γ", "distance_to_the_next_conduction_band_eV": 0.0, "hole_mass_mₑ": 7.7, "hole_masses_by_direction_mₑ": {"at 2° from a": 3.7, "at 15° from the normal to the ab plane": 8.9, "at 15° from b": "over 50"}, "hole_density_of_states_mass_mₑ": 7.0, "effective_density_of_valence_states_at_300_K_per_cm3": 4.6e+20, "valence_top_at": "zone-boundary point k = (0.5, 0.5, 0.5)", "distance_to_the_next_valence_band_eV": 0.0}, "structure": {"cell": {"a": 3.568, "b": 8.309, "c": 14.297, "alpha": 76.05, "beta": 82.04, "gamma": 87.72}, "sites": [["C", "2i", 0.0529, 0.2432, 0.1942], ["C", "2i", 0.1309, 0.2609, 0.2872], ["H", "2i", 0.0466, 0.1872, 0.6461], ["H", "2i", 0.2645, 0.1419, 0.934], ["H", "2i", 0.2225, 0.6121, 0.185], ["H", "2i", 0.3066, 0.1671, 0.74], ["H", "2i", 0.3576, 0.44, 0.8698], ["H", "2i", 0.3176, 0.6604, 0.0608], ["H", "2i", 0.3611, 0.8851, 0.1398], ["H", "2i", 0.3958, 0.0337, 0.6673], ["H", "2i", 0.4042, 0.751, 0.4602], ["H", "2i", 0.4586, 0.6228, 0.3872], ["O", "2i", 0.0977, 0.4636, 0.7177], ["N", "2i", -0.0028, 0.8638, 0.9233], ["N", "2i", 0.0767, 0.636, 0.8744], ["N", "2i", 0.051, 0.3964, 0.323], ["N", "2i", 0.104, 0.1008, 0.1657], ["N", "2i", 0.1039, 0.708, 0.947], ["N", "2i", 0.1588, 0.366, 0.4119], ["N", "2i", 0.3153, 0.1542, 0.6695], ["N", "2i", 0.2873, 0.1474, 0.3539], ["N", "2i", 0.2994, 0.2154, 0.429], ["N", "2i", 0.3882, 0.7415, 0.391], ["N", "2i", 0.4152, 0.1937, 0.868], ["N", "2i", 0.4331, 0.6516, 0.1252]], "relaxed_in": "r²SCAN+rVV10", "starting_structure": "a calculated one from the Materials Cloud three-dimensional crystals database, as copied in the data set Massive Atomic Diversity"}, "ground_state": {"method": "r²SCAN+rVV10", "program": "dft", "energy_above_hull_meV_per_atom": 312, "magnetic_order": "none"}, "notes_on_the_results": {"notes": ["Electrons, whose edge lies at Γ: 2.51 mₑ along a, 39.7 at 7° from [11−1] and 370 at 22° from b, with a harmonic mean of 7.05. Their density-of-states mass, with all bands and valleys, is 9.57 mₑ. At the edge's own wavevector, the next band lies 0.02 eV higher. Among the states within 0.1 eV of the edge, that vertical distance falls to zero.", "Holes, whose edge lies at the zone-boundary point k = (0.5, 0.5, 0.5): 3.74 mₑ at 2° from a, 8.90 at 15° from the normal to the ab plane and 89 at 15° from b, with a harmonic mean of 7.68. Their density-of-states mass, with all bands and valleys, is 6.97 mₑ. At the edge's own wavevector, the next band lies 0.09 eV lower. Among the states within 0.1 eV of the edge, that vertical distance falls to zero."], "on_the_method": {"known_error": "We have no test on crystals of molecules or on bands as narrow as its electrons' and holes', whose masses depend strongly on the functional, and whose real carriers often hop as small polarons."}}, "run_times": {"this_property": ["r²SCAN+rVV10 single point with band energies, 4 runs (50 atoms, 32 k-points): from 28 s (bands at 85 k-points) to 56 s (bands at 320 k-points) on 16 vCPUs (Intel Xeon), summing to 2.7 min.", "BoltzTraP2, band interpolation and Boltzmann transport (50 atoms, 5 bands, 345 irreducible k-points): 3 s on 4 vCPUs (AMD EPYC).", "Together these used 44 vCPU-minutes."]}}